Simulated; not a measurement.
{"formula": "AgInS2", "space_group": "I-42d", "property": "relaxed structure and ground state", "method": {"name": "rVV10", "program": "VASP 6.6.1", "in_general": "The crystal is relaxed with density functional theory in VASP, a plane-wave PAW code, using rVV10, a nonlocal van der Waals functional, with spin. DFT starts from a learned potential's guess (PET-MAD or PET-OMat) where that lies near the starting structure, and from the starting structure too where the guess goes far. A few collinear magnetic orders are tried wherever a moment survives, and the relaxation keeps the starting symmetry unless such an order lowers it. All this is at 0 K, for perfectly ordered crystals, without zero-point energy, spin–orbit coupling or a Hubbard U. VASP gives the energies, forces and stresses, and our own optimiser moves the atoms and the cell, with the stress corrected for the finite cutoff."}, "values": {"volume_Å3_per_atom": 25.43, "density_g_per_cm3": 4.68, "formation_energy_eV_per_atom": -0.442, "band_gap_eV": 0.12, "least_direct_gap_eV": 0.12, "magnetic_order": "none"}, "structure": {"cell": {"a": 5.957, "c": 11.467}, "sites": [["Ag", "4a", 0, 0, 0], ["In", "4b", 0, 0, 0.5], ["S", "8d", 0.2589, 0.25, 0.125]], "relaxed_in": "rVV10", "starting_structure": "a measured one from the Crystallography Open Database", "before_relaxation": {"space_group": "I-42d", "cell": {"a": 5.876, "c": 11.198}, "sites": [["Ag", "4a", 0, 0, 0], ["In", "4b", 0, 0, 0.5], ["S", "8d", 0.2639, 0.25, 0.125]]}}, "measured": ["Measured at an unlisted temperature: a = 5.876 Å and c = 11.198 Å (Vaipolin et al., Crystal Research and Technology, 1988; COD 1509402). The relaxed volume is 5.2% larger. In the measured cell, the relaxed fractional coordinates put every atom within 0.03 Å of its measured place."], "notes_on_the_results": {"notes": ["Relaxed AgInS₂: space group I-42d, 8 atoms in the primitive cell, 25.43 Å³ per atom, 4.68 g/cm³", "Neighbours: Ag has 4 S at 2.58 Å [AgS₄ tetrahedron]. In has 4 S at 2.52 Å [InS₄ tetrahedron]. S has 2 In at 2.52 Å and 2 Ag at 2.58 Å.", "Formation energy: −0.442 eV per atom, from fcc Ag (space group Fm-3m), fcc In (space group Fm-3m, not its usual form) and orthorhombic S₈ (space group Fddd).", "Magnetism: no moments survive from a start with parallel spins.", "Band gap (rVV10): 0.12 eV, direct, at Γ."]}, "run_times": {"this_calculation": ["VASP, rVV10 single point, 3 runs (8 atoms): from 33 s (3×3×3 k-mesh, spin-polarised, light settings) to 65 s (128 k-points) on 16 vCPUs, summing to 2.7 min.", "The learned potential PET-OMat, finite-difference Hessian to precondition DFT's relaxation (8 atoms): 10 s on 4 vCPUs (AMD EPYC).", "VASP, rVV10 relaxation (8 atoms, 75 k-points, 3 steps): 2.1 min on 16 vCPUs (Intel Xeon).", "VASP, rVV10 single point with band energies (8 atoms, 5×5×5 k-mesh, bands at 76 k-points): 3.1 min on 16 vCPUs (AMD EPYC).", "Together these used 2.1 vCPU-hours."]}}